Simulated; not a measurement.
{"formula": "CsAuBr3", "space_group": "I4/mmm", "property": "Bader charges", "method": {"name": "r²SCAN+rVV10, with Bader's analysis of the density", "program": "our DFT code", "known_error": "In our tests on over 100 crystals, our DFT code's and VASP's mean charges of an element differed by 0.01 e in the median, and by about 0.3 e at most, in perchlorates, where our DFT code's match a calculation with all the electrons."}, "notes": ["Sites are numbered by element in the order of the structure's list, and are given only where an element's atoms differ by 0.05 e or more.", "A Bader charge is not an oxidation state: in a salt it's usually smaller, and in an alloy it also counts how the atoms share the space.", "Our own script averages the atoms' charges, and gives any maximum of the density on a bond between two like atoms of a non-metal or metalloid to those atoms.", "The values leave out spin–orbit coupling."], "caution": "The crystal's structure or ground state is in some doubt; see the notes after the results.", "values": {"mean_charges_e": {"Cs": 0.87, "Au": 0.38, "Br": -0.42}, "charges_of_unlike_sites_e": {"Au1": 0.32, "Au2": 0.45, "Br1": -0.47, "Br2": -0.39}, "mean_basin_volumes_Å3": {"Cs": 39.4, "Au": 21.2, "Br": 35.1}}, "structure": {"cell": {"a": 7.677, "c": 11.26}, "sites": [["Cs", "4d", 0, 0.5, 0.25], ["Au", "2a", 0, 0, 0], ["Au", "2b", 0, 0, 0.5], ["Br", "4e", 0, 0, 0.2174], ["Br", "8h", 0.2704, 0.2704, 0]], "relaxed_in": "r²SCAN+rVV10", "starting_structure": "a calculated one from the Materials Project"}, "ground_state": {"method": "r²SCAN+rVV10", "program": "our DFT code", "energy_above_hull_meV_per_atom": 0, "magnetic_order": "none"}, "notes_on_the_results": {"notes": ["The remaining notes are on the crystal's structure and ground state.", "In r²SCAN+rVV10, a gap as narrow as this crystal's is often half the real one, or less."]}, "run_times": {"this_property": ["Our DFT code, r²SCAN+rVV10 single point with Bader charges (10 atoms, 5×5×5 k-mesh): 27 s on 4 vCPUs (AMD EPYC)."]}}